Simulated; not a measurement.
{"formula": "CoRuIr3", "space_group": "C2/m", "property": "plasma frequency and Fermi velocity", "method": {"name": "r²SCAN", "program": "The DFT code and BoltzTraP2 26.3.1", "known_error": "In our tests on 28 metals, its plasma frequencies missed the measured ones by 13% in the median and were mostly too high, most of all in the magnets Fe and FeSn, at 1.7 and 2.6 times the measured."}, "notes": ["BoltzTraP2 interpolated the bands from 8982 irreducible k-points. The sums over the Fermi surface are at 300 K, without spin–orbit coupling. The plasma frequency is Drude's, unscreened. All electrons are taken to have one mean free path λ, which isn't calculated. Correlations that make electrons heavier are left out.", "These are the figures of the magnetic order that is given, and can change much with that order.", "The remaining notes are on the crystal's structure and ground state.", "r²SCAN puts the magnetic metals Cr, Fe and Co too low in energy beside many of their compounds, so one that has been made can seem unstable, most of all where that element is among its competing phases.", "r²SCAN can give a metal moments that are too large, or that the real one lacks, and can choose the wrong order."], "values": {"plasma_frequency_eV": 5.45, "rms_fermi_velocity_1e5_m_per_s": 4.19, "resistivity_times_mean_free_path_1e-16_ohm_m2": 7.58, "lowest_plasma_frequency_eV": 4.48, "highest_plasma_frequency_eV": 6.55, "resistivity_times_mean_free_path_along_best_axis_1e-16_ohm_m2": 5.61, "resistivity_times_mean_free_path_along_worst_axis_1e-16_ohm_m2": 11.0, "spin_polarisation_of_current_percent": -22}, "structure": {"cell": {"a": 9.774, "b": 2.705, "c": 10.23, "beta": 93.45}, "sites": [["Co", "4i", 0.1361, 0, 0.4853], ["Ru", "4i", 0.3329, 0, 0.0836], ["Ir", "4i", 0.0676, 0, 0.1177], ["Ir", "4i", 0.2649, 0, 0.7106], ["Ir", "4i", 0.4681, 0, 0.3261]], "relaxed_in": "r²SCAN", "starting_structure": "a calculated one from the Alexandria database"}, "ground_state": {"method": "r²SCAN", "program": "dft", "energy_above_hull_meV_per_atom": 36, "magnetic_order": "ferromagnetic"}, "notes_on_the_results": {"notes": ["The plasma frequency is 6.55 eV along b, 5.12 at 12° from the normal to the bc plane and 4.48 at 12° from c, with a root mean square of 5.45.", "The resistivity times λ is 5.61 × 10⁻¹⁶ Ω m² along b, 7.90 at 11° from the normal to the bc plane and 11.0 at 11° from c, with a harmonic mean of 7.58.", "The mean plasma frequency is 3.41 eV for the majority spin and 4.25 eV for the minority spin, which add in squares. In these sums the two spins have 0.42 and 0.46 states per eV and atom, with root-mean-square velocities of 3.78 and 4.53 × 10⁵ m/s. With one relaxation time, the current's spin polarisation is 22%, in favour of the minority spin."]}, "run_times": {"this_property": ["r²SCAN single point with band energies, 39 runs (10 atoms, 720 k-points, spin-polarised): from 34 s (bands at 428 k-points) to 59 s (bands at 427 k-points) on 16 vCPUs (AMD EPYC), summing to 28 min.", "BoltzTraP2, band interpolation and Boltzmann transport, 3 runs (10 atoms): from 10 s (27 bands, 181 irreducible k-points) to 18 s (28 bands, 1,251 irreducible k-points) on 4 vCPUs (AMD EPYC), summing to 38 s.", "BoltzTraP2, band interpolation and Boltzmann transport, 2 runs (10 atoms): 73 s (28 bands, 3,334 irreducible k-points) and 5.0 min (29 bands, 8,982 irreducible k-points) on 32 vCPUs.", "Together these used 11 vCPU-hours."]}}